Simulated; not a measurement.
{"formula": "LaYMg", "space_group": "I4mm", "property": "magnetic ground state among collinear orders", "method": {"name": "r²SCAN", "program": "dft", "known_error": "On metals with no moment on V to Ni or in an f shell in our tests, it told rightly whether a magnet has a net moment or is an antiferromagnet in 4 of 7, gave moments to 7 of 18 that have no magnetic order, and made weak magnets' moments several times too large. Its competing phases and elements may have used any of our builds. Put on one zero, their energies agreed within 0.13 meV per atom in nine of ten, but about one magnetic run in fifty ended in another state."}, "notes": ["The moments are spins alone, and a site's is that within a sphere whose radius is about 0.4 of its atom's shortest bond.", "r²SCAN can give a metal moments that are too large, or that the real one lacks, and can choose the wrong order."], "caution": "Some of these results are doubtful; see the notes after them.", "values": {"magnetic_order": "ferromagnetic", "kind_of_order_is_decided_in_this_method": false, "net_moment_μB_per_formula_unit": 0.73, "magnetisation_T": 0.089, "site_moments_μB": {"La": 0.19, "Y": 0.21, "Mg": -0.05}, "spin_polarisation_at_fermi_level_percent": -8, "list_of_orders": [{"order": "parallel spins", "energy_meV_per_magnetic_atom": 0}, {"order": "spins opposed in half of the La–Y pairs at 3.66 Å and none at 4.18 Å (0.1 μB on La)", "energy_meV_per_magnetic_atom": 2.6}, {"order": "spins opposed in none of the La–Y pairs at 3.66 Å and all at 4.18 Å", "energy_meV_per_magnetic_atom": 20}, {"order": "no moments", "energy_meV_per_magnetic_atom": 30}]}, "structure": {"cell": {"a": 3.79, "c": 13.312}, "sites": [["La", "2a", 0, 0, 0], ["Y", "2a", 0, 0, 0.3125], ["Mg", "2a", 0, 0, 0.667]], "relaxed_in": "r²SCAN", "starting_structure": "a calculated one from the Alexandria database"}, "ground_state": {"method": "r²SCAN", "program": "dft", "energy_above_hull_meV_per_atom": 29}, "notes_on_the_results": {"notes": ["By their coarse meshes of k-points, the list's energies can be several meV off.", "The polarisation is averaged over about 0.1 eV, and is negative since it favours the minority spin.", "The magnetic order is undecided, since the lowest states are too close to rank with confidence. One of them has opposed spins and no net moment, and the values are for another.", "This is the lowest state found from nine collinear starts. The list's distances and energies, per La or Y atom, are from rougher runs with fewer k-points, on the structure relaxed from parallel spins. With the two compared states relaxed and with the full k-points, the best other state lies 1.9 meV per La or Y atom higher."]}}